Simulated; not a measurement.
{"formula": "LiMgPO4", "space_group": "Pnma", "property": "the electronic and static permittivities, Born charges and optical vibrations at Γ", "method": {"name": "the dielectric response, starting from the crystal as relaxed in r²SCAN+D3", "program": "our DFT code", "run_in": "r²SCAN+D3", "as_run": ["Our DFT code calculated the response to a field and the vibrations at Γ by perturbation theory in r²SCAN+D3, for the relaxed crystal."], "by_quantity": ["birefringence: r²SCAN+D3, of the electrons alone, at long wavelengths; in size", "refractive index: r²SCAN+D3, of the electrons alone, at long wavelengths"], "in_general": "Perturbation theory gives the electronic permittivity and, except in most magnets, the Born charges. Where it can't take the ground state's functional, another stands in. Harmonic vibrations give the ions' part. Against measurements, r²SCAN's electronic permittivity was typically 5% off (HSE06's 2%), at worst 31% high or 66% low, and the top frequency 3%. Across 120 crystals, r²SCAN's static permittivity was typically 4% off below 20, and 21% above. Our DFT code gives the electrons' response and force constants. A repeat uses VASP. Our own scripts take slopes where runs give only forces or Berry phases, impose symmetry and sum rules, find the modes, and apply Gonze and Lee's formulas."}, "notes": ["Our DFT code calculated the response to a field and the vibrations at Γ by perturbation theory in r²SCAN+D3, for the relaxed crystal."], "structure": {"cell": {"a": 10.059, "b": 5.857, "c": 4.655}, "sites": [["Li", "4a", 0, 0, 0], ["Mg", "4c", 0.223, 0.25, 0.4813], ["P", "4c", 0.4063, 0.25, 0.9156], ["O", "4c", 0.0489, 0.25, 0.7034], ["O", "4c", 0.4005, 0.25, 0.2423], ["O", "8d", 0.1656, 0.5423, 0.2776]], "relaxed_in": "r²SCAN+D3", "starting_structure": "a measured one from the Crystallography Open Database"}, "values": {"electronic_permittivity": 2.59, "static_permittivity": 6.9, "refractive_index": 1.609, "birefringence": 0.019, "lowest_optical_vibration_at_Γ_in_cm⁻¹": 125, "highest_vibration_at_Γ_without_the_longitudinal_shift_in_cm⁻¹": 1158, "highest_vibration_at_Γ_with_the_longitudinal_shift_in_cm⁻¹": 1199}, "notes_on_the_results": {"notes": ["Electronic permittivity ε∞, with the ions held: 2.57 along a, 2.57 along b and 2.63 along c, with a mean of 2.59. Well below the gap and above the vibrations, the mean gives a refractive index of 1.609, and the birefringence is 0.019.", "Born charges in e, as means over directions: Li +1.08 (principal values +0.78, +1.15 and +1.30), Mg +2.15, P +3.23, O1 −1.59 (principal values −2.14, −1.32 and −1.30), O2 −1.60 (principal values −2.35, −1.24 and −1.22), O3 −1.63 (principal values −2.21, −1.46 and −1.21).", "Static permittivity, with the ions free and the cell held: 6.72 along a, 6.92 along b and 6.95 along c, with a mean of 6.86. Of the 4.27 that the ions add to the mean, 0.43 comes from the vibration at 403 cm⁻¹ (kinetic energy 57% Mg, 26% O and 17% Li) and 0.38 from that at 398 cm⁻¹ (38% Mg, 31% Li and 31% O). The lowest vibration that adds 0.1 or more is at 219 cm⁻¹ (93% Li), and adds 0.32. The polar vibrations' mean frequency, weighted by what each adds and taken over inverse squares, is 334 cm⁻¹.", "Optical vibrations at Γ, without the longitudinal shift, run from 125 to 1158 cm⁻¹, and number 81. The lowest one's kinetic energy is 50% O, 28% P and 13% Li, and the highest one's 56% O and 42% P. With the field that a long polar wave brings, the highest frequency in any direction is 1199 cm⁻¹."]}, "run_times": {"this_calculation": ["Our DFT code, r²SCAN+D3 DFPT Γ-point phonons, permittivity and Born charges with their ground state (28 atoms, 36 k-points, further k-points of its own for the field's response): 32 s on 16 vCPUs (AMD EPYC)."]}}